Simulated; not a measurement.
{"series": "SiCl2I* → SiCl2* + I*, on the clean faces of conductors", "what_changes": "the face", "about": "These values are gathered from the members' own records, and the series may have further members that aren't given here. A pair of members is compared in the methods that have both. The methods disagree on it if two put it in opposite orders, each by more than any stated margin, and it's otherwise too close to tell if one is within that margin. Signs are counted likewise. A percentage is null where the mean size is within the margin. Agreement between methods doesn't show that they're right.", "quantities": [{"quantity": "the reaction's energy, in eV", "methods_and_checks": ["Plane-wave PAW DFT. rev-vdW-DF2 made the structures and vibrations, from starts that learned potentials proposed, and r²SCAN+rVV10, optB88-vdW and RPBE are single points on those structures. optB88-vdW is close kin to rev-vdW-DF2, so their agreement shows little, and RPBE has no dispersion, so it binds large fragments too weakly. A star marks what is adsorbed. Each fragment is alone in its cell on a clean face, where a film that grows is crowded and rough. Energies are electronic, with no zero-point energy unless they say so. Against 9 binding energies of H, O and small molecules on Ru, Rh and Ir, derived from measurements, the mean absolute error was 0.33 eV (29% of the mean size) in rev-vdW-DF2, 0.49 (43%) in r²SCAN+rVV10, 0.33 (29%) in optB88-vdW and 0.29 (25%) in RPBE. In rev-vdW-DF2, all of them were too strong. RPBE's error is mostly that of NH₃ and two alkanes, which it binds too weakly or not at all. In rev-vdW-DF2, 7 differences between them of over 0.2 eV (0.61 on average) were 25% off, and 100% had the right sign. So rev-vdW-DF2 missed our pass mark (0.2 eV and 25%, with differences under 50% off and 85% right in sign). Trends between faces are barely tested. No measured case had a halogen, a precursor or a large ligand, or was on Mo or a compound."], "members": [{"member": "C49-TiSi₂(021)", "note": "SiCl2I* moves an atom of the slab by 1.34 Å, so it doesn't simply lie on the face as that was cut. SiCl2I* is 0.12 eV higher in rev-vdW-DF2 in the lowest pose found with no bond past the usual limit.", "rev-vdW-DF2": -0.72, "r²SCAN+rVV10": -0.84, "optB88-vdW": -0.68, "RPBE": -1.01}, {"member": "C54-TiSi₂(111)", "rev-vdW-DF2": -0.16, "r²SCAN+rVV10": -0.17, "optB88-vdW": -0.12, "RPBE": -0.15}, {"member": "C54-TiSi₂(131)", "rev-vdW-DF2": -0.96, "r²SCAN+rVV10": -1.18, "optB88-vdW": -0.95, "RPBE": -0.97}, {"member": "CoSi(100)", "rev-vdW-DF2": 0.06, "r²SCAN+rVV10": -0.06, "optB88-vdW": 0.19, "RPBE": 0.22}, {"member": "CoSi₂(110)", "rev-vdW-DF2": -0.02, "r²SCAN+rVV10": -0.14, "optB88-vdW": 0.01, "RPBE": 0.05}, {"member": "CoSi₂(111)", "rev-vdW-DF2": -0.38, "r²SCAN+rVV10": -0.57, "optB88-vdW": -0.3, "RPBE": -0.4}, {"member": "CsCl-type RuSi(110)", "rev-vdW-DF2": -0.17, "r²SCAN+rVV10": -0.15, "optB88-vdW": -0.1, "RPBE": -0.13}, {"member": "HfSi(210)", "rev-vdW-DF2": -0.22, "r²SCAN+rVV10": -0.19, "optB88-vdW": -0.22, "RPBE": -0.14}, {"member": "IrSi(011)", "rev-vdW-DF2": -0.63, "r²SCAN+rVV10": -0.74, "optB88-vdW": -0.61, "RPBE": -0.74}, {"member": "MnP-type RhSi(011)", "rev-vdW-DF2": -0.56, "r²SCAN+rVV10": -0.57, "optB88-vdW": -0.51, "RPBE": -0.43}, {"member": "Mo₃Si(110)", "rev-vdW-DF2": 0.0, "r²SCAN+rVV10": -0.05, "optB88-vdW": 0.01, "RPBE": -0.05}, {"member": "Mo₅Si₃(110)", "rev-vdW-DF2": -1.15, "r²SCAN+rVV10": -1.39, "optB88-vdW": -1.19, "RPBE": -1.58}, {"member": "NbSi₂(10-12)", "rev-vdW-DF2": -0.42, "optB88-vdW": -0.4, "RPBE": -0.48}, {"member": "NiSi(010)", "rev-vdW-DF2": -0.8, "r²SCAN+rVV10": -0.96, "optB88-vdW": -0.72, "RPBE": -0.7}, {"member": "NiSi(111)", "rev-vdW-DF2": -0.62, "r²SCAN+rVV10": -0.71, "optB88-vdW": -0.64, "RPBE": -0.73}, {"member": "NiSi₂(111)", "rev-vdW-DF2": -0.02, "r²SCAN+rVV10": 0.03, "optB88-vdW": -0.01, "RPBE": -0.08}, {"member": "PtSi(011)", "rev-vdW-DF2": -0.43, "r²SCAN+rVV10": -0.42, "optB88-vdW": -0.39, "RPBE": -0.25}, {"member": "ScSi(010)", "rev-vdW-DF2": -1.23, "r²SCAN+rVV10": -1.27, "optB88-vdW": -1.25, "RPBE": -1.13}, {"member": "TaSi₂(10-12)", "note": "I* moves an atom of the slab by 1.39 Å, so it doesn't simply lie on the face as that was cut.", "rev-vdW-DF2": -0.36, "r²SCAN+rVV10": -0.45, "optB88-vdW": -0.37, "RPBE": -0.24}, {"member": "TiSi(210)", "rev-vdW-DF2": -0.08, "r²SCAN+rVV10": 0.0, "optB88-vdW": -0.04, "RPBE": 0.13}, {"member": "Ti₅Si₃(0001)", "note": "SiCl2I* has no spin in r²SCAN+rVV10, which would make the slab a stronger magnet. Its energy includes rev-vdW-DF2's change with spin less the clean slab's, of -0.01 eV. SiCl2I* had the program's warning on its electronic state: unconfirmed state. SiCl2* has no spin in r²SCAN+rVV10, which would make the slab a stronger magnet. Its energy includes rev-vdW-DF2's change with spin less the clean slab's, of -0.01 eV. SiCl2* had the program's warning on its electronic state: unconfirmed state. I* has no spin in r²SCAN+rVV10, which would make the slab a stronger magnet. Its energy includes rev-vdW-DF2's change with spin less the clean slab's, of -0.03 eV. I* had the program's warning on its electronic state: unconfirmed state.", "rev-vdW-DF2": -1.49, "r²SCAN+rVV10": -1.51, "optB88-vdW": -1.48, "RPBE": -1.32}, {"member": "ZrSi₂(021)", "rev-vdW-DF2": -0.91, "r²SCAN+rVV10": -1.01, "optB88-vdW": -0.83, "RPBE": -0.93}, {"member": "hexagonal MoSi₂(10-11)", "note": "SiCl2I* moves an atom of the slab by 1.09 Å, so it doesn't simply lie on the face as that was cut. I* moves an atom of the slab by 0.85 Å, so it doesn't simply lie on the face as that was cut.", "rev-vdW-DF2": -0.82, "r²SCAN+rVV10": -0.86, "optB88-vdW": -0.79, "RPBE": -0.79}, {"member": "tetragonal MoSi₂(110)", "rev-vdW-DF2": -0.01, "r²SCAN+rVV10": -0.21, "optB88-vdW": -0.03, "RPBE": -0.16}, {"member": "tetragonal MoSi₂(112)", "rev-vdW-DF2": -0.4, "r²SCAN+rVV10": -0.45, "optB88-vdW": -0.34, "RPBE": -0.26}, {"member": "tetragonal WSi₂(112)", "rev-vdW-DF2": -0.47, "r²SCAN+rVV10": -0.56, "optB88-vdW": -0.41, "RPBE": -0.32}, {"member": "δ-Ni₂Si(100)", "rev-vdW-DF2": -0.35, "r²SCAN+rVV10": -0.5, "optB88-vdW": -0.26, "RPBE": -0.36}]}, {"quantity": "the barrier, as the rise from the reactants to the highest of them, the top and the products, in eV", "methods_and_checks": ["Plane-wave PAW DFT. rev-vdW-DF2 made the structures and vibrations, from starts that learned potentials proposed, and r²SCAN+rVV10, optB88-vdW and RPBE are single points on those structures. optB88-vdW is close kin to rev-vdW-DF2, so their agreement shows little, and RPBE has no dispersion, so it binds large fragments too weakly. A star marks what is adsorbed. Each fragment is alone in its cell on a clean face, where a film that grows is crowded and rough. Energies are electronic, with no zero-point energy unless they say so. Against 15 barriers of small molecules on Ru, Rh, Ir and NiAl, derived from measurements (three are those of functionals that match molecular beams, one of them RPBE), the mean absolute error was 0.41 eV (46% of the mean size) in rev-vdW-DF2, 0.50 (55%) in r²SCAN+rVV10, 0.35 (39%) in optB88-vdW and 0.16 (18%) in RPBE. On average rev-vdW-DF2 put the 7 from the gas 0.56 eV (77%) too low, the 5 splittings on the surface 0.29 eV (31%) too low and the 3 recombinations 0.28 eV (22%) too high. In rev-vdW-DF2, 29 differences between them of over 0.2 eV (0.87 on average) were 58% off, and 86% had the right sign. So rev-vdW-DF2 missed our pass mark (0.2 eV and 25%, with differences under 50% off and 85% right in sign). RPBE met it. Trends between faces are barely tested. No measured case had a halogen, a precursor or a large ligand, or was on Mo or a silicide."], "members": [{"member": "C49-TiSi₂(021)", "note": "SiCl2I* moves an atom of the slab by 1.34 Å, so it doesn't simply lie on the face as that was cut. SiCl2I* is 0.12 eV higher in rev-vdW-DF2 in the lowest pose found with no bond past the usual limit.", "rev-vdW-DF2": 0.38, "r²SCAN+rVV10": 0.36, "optB88-vdW": 0.38, "RPBE": 0.13}, {"member": "C54-TiSi₂(111)", "rev-vdW-DF2": 0.08, "r²SCAN+rVV10": 0.08, "optB88-vdW": 0.08, "RPBE": 0.04}, {"member": "C54-TiSi₂(131)", "r²SCAN+rVV10": 0.59, "optB88-vdW": 0.47, "RPBE": 0.47}, {"member": "CoSi(100)", "rev-vdW-DF2": 0.14, "r²SCAN+rVV10": 0.13, "optB88-vdW": 0.19, "RPBE": 0.22}, {"member": "CoSi₂(110)", "rev-vdW-DF2": 0.06, "r²SCAN+rVV10": 0.0, "optB88-vdW": 0.09, "RPBE": 0.13}, {"member": "CoSi₂(111)", "rev-vdW-DF2": 0.04, "r²SCAN+rVV10": 0.0, "optB88-vdW": 0.09, "RPBE": 0.06}, {"member": "CsCl-type RuSi(110)", "note": "On a rigid slab the saddle has no imaginary mode, so its lowest one is left out of the rates.", "rev-vdW-DF2": 0.21, "r²SCAN+rVV10": 0.22, "optB88-vdW": 0.27, "RPBE": 0.36}, {"member": "HfSi(210)", "rev-vdW-DF2": 0.09, "r²SCAN+rVV10": 0.08, "optB88-vdW": 0.08, "RPBE": 0.07}, {"member": "IrSi(011)", "rev-vdW-DF2": 0.17, "r²SCAN+rVV10": 0.16, "optB88-vdW": 0.24, "RPBE": 0.17}, {"member": "MnP-type RhSi(011)", "rev-vdW-DF2": 0.01, "r²SCAN+rVV10": 0.03, "optB88-vdW": 0.02, "RPBE": 0.03}, {"member": "Mo₃Si(110)", "rev-vdW-DF2": 0.08, "r²SCAN+rVV10": 0.08, "optB88-vdW": 0.1, "RPBE": 0.11}, {"member": "Mo₅Si₃(110)", "note": "The saddle's mode hardly changes the reacting Si–I distance, so it's mainly another motion, such as a turn, a slide or an approach to the slab.", "rev-vdW-DF2": 0.16, "r²SCAN+rVV10": 0.0, "optB88-vdW": 0.11, "RPBE": 0.0}, {"member": "NbSi₂(10-12)", "rev-vdW-DF2": 0.08, "r²SCAN+rVV10": 0.07, "optB88-vdW": 0.08, "RPBE": 0.09}, {"member": "NiSi(010)", "rev-vdW-DF2": 0.08, "r²SCAN+rVV10": 0.15, "optB88-vdW": 0.11, "RPBE": 0.15}, {"member": "NiSi(111)", "rev-vdW-DF2": 0.09, "r²SCAN+rVV10": 0.09, "optB88-vdW": 0.08, "RPBE": 0.14}, {"member": "NiSi₂(111)", "rev-vdW-DF2": 0.71, "r²SCAN+rVV10": 0.83, "optB88-vdW": 0.77, "RPBE": 0.84}, {"member": "PtSi(011)", "rev-vdW-DF2": 0.13, "r²SCAN+rVV10": 0.2, "optB88-vdW": 0.18, "RPBE": 0.48}, {"member": "ScSi(010)", "note": "Further bonds part past its top.", "rev-vdW-DF2": 0.11, "r²SCAN+rVV10": 0.14, "optB88-vdW": 0.08, "RPBE": 0.09}, {"member": "TaSi₂(10-12)", "note": "I* moves an atom of the slab by 1.39 Å, so it doesn't simply lie on the face as that was cut.", "rev-vdW-DF2": 0.09, "r²SCAN+rVV10": 0.08, "optB88-vdW": 0.09, "RPBE": 0.11}, {"member": "TiSi(210)", "rev-vdW-DF2": 0.05, "r²SCAN+rVV10": 0.07, "optB88-vdW": 0.04, "RPBE": 0.13}, {"member": "Ti₅Si₃(0001)", "note": "SiCl2I* has no spin in r²SCAN+rVV10, which would make the slab a stronger magnet. Its energy includes rev-vdW-DF2's change with spin less the clean slab's, of -0.01 eV. SiCl2I* had the program's warning on its electronic state: unconfirmed state. SiCl2* has no spin in r²SCAN+rVV10, which would make the slab a stronger magnet. Its energy includes rev-vdW-DF2's change with spin less the clean slab's, of -0.01 eV. SiCl2* had the program's warning on its electronic state: unconfirmed state. I* has no spin in r²SCAN+rVV10, which would make the slab a stronger magnet. Its energy includes rev-vdW-DF2's change with spin less the clean slab's, of -0.03 eV. I* had the program's warning on its electronic state: unconfirmed state. The top has no spin in r²SCAN+rVV10, which would make the slab a stronger magnet. Its energy includes rev-vdW-DF2's change with spin less the clean slab's, of -0.02 eV. The top had the program's warning on its electronic state: unconfirmed state.", "rev-vdW-DF2": 0.6, "r²SCAN+rVV10": 0.74, "optB88-vdW": 0.57, "RPBE": 0.65}, {"member": "ZrSi₂(021)", "rev-vdW-DF2": 0.05, "r²SCAN+rVV10": 0.15, "optB88-vdW": 0.1, "RPBE": 0.2}, {"member": "hexagonal MoSi₂(10-11)", "note": "SiCl2I* moves an atom of the slab by 1.09 Å, so it doesn't simply lie on the face as that was cut. I* moves an atom of the slab by 0.85 Å, so it doesn't simply lie on the face as that was cut. The top moves an atom of the slab by 0.96 Å, so it doesn't simply lie on the face as that was cut.", "rev-vdW-DF2": 0.11, "r²SCAN+rVV10": 0.13, "optB88-vdW": 0.12, "RPBE": 0.09}, {"member": "tetragonal MoSi₂(110)", "rev-vdW-DF2": 0.08, "r²SCAN+rVV10": 0.01, "optB88-vdW": 0.02, "RPBE": 0.0}, {"member": "tetragonal MoSi₂(112)", "rev-vdW-DF2": 0.12, "r²SCAN+rVV10": 0.2, "optB88-vdW": 0.24, "RPBE": 0.48}, {"member": "tetragonal WSi₂(112)", "note": "On a rigid slab the saddle has no imaginary mode, so its lowest one is left out of the rates. The top moves an atom of the slab by 0.76 Å, so it doesn't simply lie on the face as that was cut.", "rev-vdW-DF2": 0.1, "r²SCAN+rVV10": 0.13, "optB88-vdW": 0.23, "RPBE": 0.46}, {"member": "δ-Ni₂Si(100)", "rev-vdW-DF2": 0.29, "r²SCAN+rVV10": 0.29, "optB88-vdW": 0.29, "RPBE": 0.21}]}]}